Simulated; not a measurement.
{"formula": "Ba4P2O", "space_group": "Cmce", "property": "surface energy and band edges", "of": {"face": "(0 1 0)", "termination": "Ba, with P at 0.68 Å beneath it as cut"}, "method": {"name": "r²SCAN+rVV10 on a slab, with HSE06 for the band edges that are marked so", "program": "dft", "known_error": "In our tests on ten faces, ionisation energies were on average 0.4 eV off in HSE06 and 0.8 in r²SCAN, and up to 1.1 and 1.7 too low (MgO), and seven faces' affinities 0.3 and 0.4 eV off on average, and up to 0.9 and 1.2; the surface energy is untested."}, "notes": ["The band edges are the crystal's own, and leave out the face's states in the gap.", "The cut breaks 7.5 Ba–P (3.18 Å) bonds per nm², for the two new faces together.", "The slab is bare and stoichiometric. A learned potential (PET-OMat) chose its cut and starting positions, from which r²SCAN+rVV10 relaxed it, with its middle held. A reconstruction may have been missed.", "The remaining notes are on the crystal's structure and ground state.", "The gap in r²SCAN+rVV10 is typically 20 to 30% too narrow, by our tests."], "structure": {"cell": {"a": 7.13, "b": 16.552, "c": 7.447}, "sites": [["Ba", "8e", 0.25, 0.0178, 0.25], ["Ba", "8f", 0, 0.1763, 0.9414], ["P", "8f", 0, 0.1351, 0.5214], ["O", "4a", 0, 0, 0]], "relaxed_in": "r²SCAN+rVV10", "starting_structure": "a calculated one from the Materials Project", "slab": {"atoms": 42, "thickness_A": 24.8, "surface_cell": {"a": 7.13, "b": 7.45, "gamma": 90.0}}}, "values": {"surface_energy_J_per_m2": 0.56, "ionisation_energy_eV": 3.19, "electron_affinity_eV": 1.98, "ionisation_energy_hse06_eV": 3.36, "electron_affinity_hse06_eV": 1.77, "gap_at_face_eV": 0.89, "filled_surface_states_above_valence_top_eV": 0.32, "tensile_surface_stress_averaged_over_directions_N_per_m": 0.9, "outer_atoms_move_out_from_slab_middle_A": {"Ba": -0.02}}, "ground_state": {"method": "r²SCAN+rVV10", "program": "dft", "energy_above_hull_meV_per_atom": 0, "magnetic_order": "none"}, "run_times": {"this_property": ["The learned potential PET-OMat, first guess at the structure, which DFT may not use (14 atoms): 8 s on 4 vCPUs (Intel Xeon).", "The learned potential PET-OMat, screening and relaxations of candidate slabs, 4 runs (at most 128 atoms): from 38 s (1 face) to 4.9 min (13 faces) on 16 vCPUs (Intel Xeon), summing to 7.9 min.", "r²SCAN+rVV10 relaxation in a fixed cell, 8 runs (cell with vacuum): from 17 s (28 atoms, 9 k-points, 4 steps) to 97 s (84 atoms, 4 k-points, 5 steps) on 16 vCPUs (AMD EPYC), summing to 6.2 min.", "r²SCAN+rVV10 single point, 8 runs: from 10 s (14 atoms, 3×3×3 k-mesh) to 41 s (28 atoms, 4 k-points, cell with vacuum) on 4 vCPUs (AMD EPYC), summing to 3.3 min.", "r²SCAN+rVV10 single point, 9 runs: from 16 s (28 atoms, 24 k-points) to 63 s (84 atoms, 6 k-points, cell with vacuum) on 16 vCPUs, summing to 4.7 min.", "r²SCAN+rVV10 single point with band energies, 4 runs (cell with vacuum): from 46 s (42 atoms, 16 k-points, bands at 16 k-points) to 2.4 min (84 atoms, 6 k-points, bands at 14 k-points) on 16 vCPUs (AMD EPYC), summing to 5.2 min.", "r²SCAN+rVV10 single point with band energies, 2 runs (14 atoms, bands at 1 k-point): 10 s (3×3×3 k-mesh) and 13 s (36 k-points) on 4 vCPUs (AMD EPYC).", "HSE06 single point with band energies (14 atoms, 36 k-points, bands at 1 k-point): 31 s on 16 vCPUs (AMD EPYC).", "HSE06 single point, 3 runs (28 atoms, cell with vacuum): from 6.5 min (9 k-points) to 12 min (4 k-points) on 16 vCPUs (AMD EPYC), summing to 25 min.", "HSE06 single point (56 atoms, 2 k-points, cell with vacuum): 28 min on 32 vCPUs (AMD EPYC).", "Together these used 28 vCPU-hours.", "These runs were for 4 cuts of its faces together."]}}